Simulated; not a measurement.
{"formula": "LaCrTeO6", "space_group": "P-31c", "property": "vacancy", "of": {"defect": "La vacancy", "charge": 0}, "method": {"name": "r²SCAN+U (U = 1 eV on Cr) supercell, relaxed in a fixed cell", "program": "dft", "known_error": ""}, "notes": ["It is in an antiferromagnetic supercell of 72 atoms that repeats every 10.3 Å.", "In the compound the chemical potential of La is at most its element's, and wherever it is lower, the vacancy costs less by as much.", "Only the neutral defect was calculated, though in a crystal with a gap a charged one may cost less.", "The values leave out spin–orbit coupling.", "The remaining notes are on the crystal's structure and ground state.", "In our tests on oxides, the gap in r²SCAN with a U missed measured ones by 0.5 eV on average, and was about as often too wide as too narrow.", "r²SCAN+U can choose the wrong magnetic order, or give one to a crystal that really has none."], "values": {"formation_energy_with_its_atom_put_in_its_element_eV": 13.25, "element_as": "double hcp La (space group P6_3/mmc)", "change_of_net_moment_muB": 1.0}, "structure": {"cell": {"a": 5.173, "c": 10.422}, "sites": [["La", "2b", 0, 0, 0], ["Cr", "2c", "1/3", "2/3", 0.25], ["Te", "2d", "2/3", "1/3", 0.25], ["O", "12i", 0.0089, 0.3757, 0.6462]], "relaxed_in": "r²SCAN+U (U = 1 eV on Cr)", "starting_structure": "a calculated one from the Materials Project"}, "ground_state": {"method": "r²SCAN+U", "program": "dft", "energy_above_hull_meV_per_atom": 0, "magnetic_order": "antiferromagnetic"}, "notes_on_the_results": {"notes": ["Relaxing moves the nearest atoms: 6 O by 0.11 Å outwards on average.", "The crystal's gap in r²SCAN+U is 3.22 eV, and the vacancy leaves 1.0 electrons in it, about 0.3 eV above the valence band, and 3.0 empty states in it, about 0.8 eV above the valence band, and 7.0 empty states in it, about 2.7 eV above the valence band (from 2.4 to 2.9 eV in this cell). Further empty levels lie down to about 0.3 eV under the conduction band, and further filled levels lie up to about 0.3 eV above the valence band.", "If La's charge in the crystal is +3, as was assumed, its vacancy leaves three holes. A U can hold them on single atoms, so relaxations were started with them on chosen atoms, and with none chosen. In the lowest, they go mainly to 3 Cr at 4.0 Å from the empty site. The moment within those atoms' spheres is 1.7 μB, against 2.4 in the crystal. Of the three starts, one ended in that state. The start on 3 Cr at 4.0 Å ended with them on 3 Cr at 4.0 Å, 0.03 eV higher. The start on 2 Cr at 4.0 Å and 1 Cr at 6.5 Å ended with them partly on 2 Cr at 4.0 Å, 0.11 eV higher. No start put a lone hole on a single anion. Other placements may be lower.", "A learned potential (PET-OMat) gave DFT its first guess. It also pushed the atoms around this vacancy to look for other minima, and the lowest that it reached in that way led DFT to the form that counts. Such a search can miss a still lower one. Three further starting structures for DFT had a new bond between two of the vacancy's anions, or one anion moved into the empty site. Those gave no clearly lower form. Also relaxed: the same site from its first guess, 0.03 eV higher (its largest move is O's 0.24 Å and its highest filled level lies about 0.4 eV above the valence band)."]}, "run_times": {"this_property": ["The learned potential PET-OMat, relaxations of a supercell with a vacancy (71 atoms, 1 defect position): 67 s on 16 vCPUs (AMD EPYC).", "r²SCAN+U relaxation in a fixed cell, 16 runs (2×2×2 k-mesh, spin-polarised): from 64 s (72 atoms, 6 steps) to 9.8 min (71 atoms, 29 steps) on 16 vCPUs (AMD EPYC), summing to 79 min.", "r²SCAN+U single point, 4 runs (spin-polarised): from 14 s (36 atoms, 16 k-points) to 2.1 min (71 atoms, 3×3×3 k-mesh) on 16 vCPUs (AMD EPYC), summing to 4.5 min.", "Together these used 23 vCPU-hours.", "Its runs, timed or not, include those on the perfect crystal, but not any shared ones behind its element's energy."]}}